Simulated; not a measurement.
{"formula": "Ca6VO8", "space_group": "I4/mmm", "property": "shifts of the vibrations at Γ with pressure", "method": {"name": "harmonic modes at Γ, from force constants by displacements in r²SCAN+U, in cells with 2% less and more volume, with the shape and atoms relaxed, in the same magnetic order", "program": "The DFT code, with our own scripts for the modes and their slopes", "known_error": "We haven't tested a magnet's slopes against measurement, but in 14 insulators without moments, half of 62 measured slopes, all under 10 cm⁻¹ per GPa, were met within 0.4."}, "notes": ["A Grüneisen parameter is −d ln ν/d ln V, and a slope is that times the frequency over the bulk modulus, both at zero pressure and 0 K.", "A line whose frequency is imaginary or zero is given no shift.", "In our tests, two codes' Grüneisen parameters differed by up to 0.15 for lines above 170 cm⁻¹, and mostly by up to 0.4 for those from 90 to 150, and none under 90 was compared. For a line near 90 cm⁻¹ that pressure softens fast, they were −5.9 and −4.4.", "Polar modes are taken at their transverse frequencies.", "The magnetic order lowers the symmetry, and so splits some lines. Their means are given.", "A negative frequency is an imaginary one.", "Wavevectors q are in the reciprocal axes of the conventional cell.", "The remaining notes are on the crystal's structure and ground state.", "r²SCAN+U can choose the wrong magnetic order, or give one to a crystal that really has none.", "A U can give moments to a compound with one d electron that really has none, as it does the metal SrVO₃, and VO₂, whose ions really pair.", "With a U, an order of the d orbitals can distort a crystal far more than it really does."], "caution": "The crystal's structure or ground state is in some doubt; see the notes after the results.", "values": {"highest_mode_slope_cm-1_per_GPa": null, "highest_mode_gruneisen_parameter": null, "least_gruneisen_parameter_of_modes_from_50_cm-1": null, "modes": [{"frequency_cm-1": -248, "symmetry": "B2g", "allowed_in": "Raman", "gruneisen_parameter": null, "slope_cm-1_per_GPa": null, "kinetic_energy_and_motion": "O 100%; stretches V–O antisymmetrically"}, {"frequency_cm-1": 133, "symmetry": "Eu", "allowed_in": "infrared", "gruneisen_parameter": null, "slope_cm-1_per_GPa": null, "kinetic_energy_and_motion": "Ca 97%"}, {"frequency_cm-1": 136, "symmetry": "B1u", "allowed_in": "neither Raman nor infrared", "gruneisen_parameter": null, "slope_cm-1_per_GPa": null, "kinetic_energy_and_motion": "Ca 98%"}, {"frequency_cm-1": 189, "symmetry": "Eu", "allowed_in": "infrared", "gruneisen_parameter": null, "slope_cm-1_per_GPa": null, "kinetic_energy_and_motion": "Ca 57%, V 41%"}, {"frequency_cm-1": 196, "symmetry": "B1u", "allowed_in": "neither Raman nor infrared", "gruneisen_parameter": null, "slope_cm-1_per_GPa": null, "kinetic_energy_and_motion": "Ca 93%"}, {"frequency_cm-1": 198, "symmetry": "Eu", "allowed_in": "infrared", "gruneisen_parameter": null, "slope_cm-1_per_GPa": null, "kinetic_energy_and_motion": "Ca 90%"}, {"frequency_cm-1": 201, "symmetry": "A2u", "allowed_in": "infrared", "gruneisen_parameter": null, "slope_cm-1_per_GPa": null, "kinetic_energy_and_motion": "Ca 50%, V 45%"}, {"frequency_cm-1": 214, "symmetry": "B2u", "allowed_in": "neither Raman nor infrared", "gruneisen_parameter": null, "slope_cm-1_per_GPa": null, "kinetic_energy_and_motion": "Ca 100%"}, {"frequency_cm-1": 219, "symmetry": "A1u", "allowed_in": "neither Raman nor infrared", "gruneisen_parameter": null, "slope_cm-1_per_GPa": null, "kinetic_energy_and_motion": "Ca 100%"}, {"frequency_cm-1": 250, "symmetry": "A2u", "allowed_in": "infrared", "gruneisen_parameter": null, "slope_cm-1_per_GPa": null, "kinetic_energy_and_motion": "Ca 50%, O 50%"}, {"frequency_cm-1": 252, "symmetry": "Eu", "allowed_in": "infrared", "gruneisen_parameter": null, "slope_cm-1_per_GPa": null, "kinetic_energy_and_motion": "O 50%, Ca 49%"}, {"frequency_cm-1": 306, "symmetry": "Eu", "allowed_in": "infrared", "gruneisen_parameter": null, "slope_cm-1_per_GPa": null, "kinetic_energy_and_motion": "Ca 78%, O 22%"}, {"frequency_cm-1": 307, "symmetry": "A2u", "allowed_in": "infrared", "gruneisen_parameter": null, "slope_cm-1_per_GPa": null, "kinetic_energy_and_motion": "Ca 79%, O 21%"}, {"frequency_cm-1": 326, "symmetry": "A2g", "allowed_in": "neither Raman nor infrared", "gruneisen_parameter": null, "slope_cm-1_per_GPa": null, "kinetic_energy_and_motion": "O 100%; turns VO₆ groups"}, {"frequency_cm-1": 329, "symmetry": "Eg", "allowed_in": "Raman", "gruneisen_parameter": null, "slope_cm-1_per_GPa": null, "kinetic_energy_and_motion": "O 100%; turns VO₆ groups"}, {"frequency_cm-1": 349, "symmetry": "A2u", "allowed_in": "infrared", "gruneisen_parameter": null, "slope_cm-1_per_GPa": null, "kinetic_energy_and_motion": "O 78%, Ca 22%"}, {"frequency_cm-1": 351, "symmetry": "Eu", "allowed_in": "infrared", "gruneisen_parameter": null, "slope_cm-1_per_GPa": null, "kinetic_energy_and_motion": "O 88%; bends VO₆ groups"}, {"frequency_cm-1": 352, "symmetry": "B1u", "allowed_in": "neither Raman nor infrared", "gruneisen_parameter": null, "slope_cm-1_per_GPa": null, "kinetic_energy_and_motion": "O 90%; bends VO₆ groups"}, {"frequency_cm-1": 364, "symmetry": "Eu", "allowed_in": "infrared", "gruneisen_parameter": null, "slope_cm-1_per_GPa": null, "kinetic_energy_and_motion": "O 77%, Ca 22%"}, {"frequency_cm-1": 371, "symmetry": "B1g", "allowed_in": "Raman", "gruneisen_parameter": null, "slope_cm-1_per_GPa": null, "kinetic_energy_and_motion": "O 100%"}, {"frequency_cm-1": 371, "symmetry": "A1g", "allowed_in": "Raman", "gruneisen_parameter": null, "slope_cm-1_per_GPa": null, "kinetic_energy_and_motion": "O 100%; stretches V–O antisymmetrically"}, {"frequency_cm-1": 371, "symmetry": "Eg", "allowed_in": "Raman", "gruneisen_parameter": null, "slope_cm-1_per_GPa": null, "kinetic_energy_and_motion": "O 100%"}, {"frequency_cm-1": 401, "symmetry": "A2u", "allowed_in": "infrared", "gruneisen_parameter": null, "slope_cm-1_per_GPa": null, "kinetic_energy_and_motion": "O 49%, Ca 32%, V 19%; stretches V–O antisymmetrically"}, {"frequency_cm-1": 407, "symmetry": "B2u", "allowed_in": "neither Raman nor infrared", "gruneisen_parameter": null, "slope_cm-1_per_GPa": null, "kinetic_energy_and_motion": "Ca 100%"}, {"frequency_cm-1": 420, "symmetry": "Eu", "allowed_in": "infrared", "gruneisen_parameter": null, "slope_cm-1_per_GPa": null, "kinetic_energy_and_motion": "O 47%, Ca 30%, V 23%; stretches V–O antisymmetrically"}, {"frequency_cm-1": 449, "symmetry": "Eu", "allowed_in": "infrared", "gruneisen_parameter": null, "slope_cm-1_per_GPa": null, "kinetic_energy_and_motion": "O 73%, V 19%; bends VO₆ groups"}, {"frequency_cm-1": 453, "symmetry": "A2u", "allowed_in": "infrared", "gruneisen_parameter": null, "slope_cm-1_per_GPa": null, "kinetic_energy_and_motion": "O 67%, V 24%; bends VO₆ groups"}, {"frequency_cm-1": 510, "symmetry": "Eg", "allowed_in": "Raman", "gruneisen_parameter": null, "slope_cm-1_per_GPa": null, "kinetic_energy_and_motion": "O 100%; bends VO₆ groups"}, {"frequency_cm-1": 520, "symmetry": "B1g", "allowed_in": "Raman", "gruneisen_parameter": null, "slope_cm-1_per_GPa": null, "kinetic_energy_and_motion": "O 100%; bends VO₆ groups"}, {"frequency_cm-1": 575, "symmetry": "A1g", "allowed_in": "Raman", "gruneisen_parameter": null, "slope_cm-1_per_GPa": null, "kinetic_energy_and_motion": "O 100%; stretches V–O symmetrically"}], "bulk_modulus_GPa": 116, "percent_change_of_axes_for_1_percent_of_volume": {"a": 0.32, "c": 0.35}}, "structure": {"cell": {"a": 6.633, "c": 9.419}, "sites": [["Ca", "4c", 0, 0.5, 0], ["Ca", "8f", 0.25, 0.25, 0.25], ["V", "2a", 0, 0, 0], ["O", "4d", 0, 0.5, 0.25], ["O", "4e", 0, 0, 0.2148], ["O", "8h", 0.2104, 0.2104, 0]], "relaxed_in": "r²SCAN+U (U = 1 eV on V)", "starting_structure": "a calculated one from the Alexandria database"}, "ground_state": {"method": "r²SCAN+U", "program": "dft", "energy_above_hull_meV_per_atom": 28, "magnetic_order": "ferromagnetic", "kind_of_order_is_decided_in_this_method": false}, "notes_on_the_results": {"notes": ["An imaginary frequency means that in r²SCAN+U the crystal would distort along that vibration. Moving the atoms along the vibration at 248i cm⁻¹ would lower the space group to Fmmm.", "No shift counts as a value, since the structure is unstable as calculated.", "Its harmonic spectrum, by frozen waves, has a mode of 414i cm⁻¹ at the zone-boundary point q = (0, 0, 1), so the crystal may distort at 0 K, and all of this is for the undistorted structure. In a magnet with a gap, an imaginary mode of over half the spectrum's highest frequency may mean that the electrons' calculated state is itself unstable, or nearly so, to another order of charges or orbitals. Its size may then be far off, and it needn't show that the real crystal distorts.", "The remaining notes are on the crystal's structure and ground state.", "The crystal's structure is within 0.1 Å of space group Fm-3m.", "The crystal's relaxation began in space group Fm-3m with 15 atoms in the primitive cell, and didn't keep that symmetry.", "The magnetic order is undecided, since the lowest states are too close to rank with confidence.", "The gap depends on the order: in r²SCAN+U and on the same k-points, another state, with opposed spins and no net moment, has a gap that is 0.16 eV wider."]}, "run_times": {"this_property": ["r²SCAN+U relaxation in a fixed cell, 6 runs (15 atoms, 200 k-points, spin-polarised): from 9 s (1 step) to 25 s (4 steps) on 16 vCPUs (AMD EPYC), summing to 1.8 min.", "r²SCAN+U finite-difference Γ-point phonons with their ground state, 3 runs (15 atoms, 5×5×5 k-mesh, spin-polarised): 3.4 to 3.8 min each on 16 vCPUs (AMD EPYC), summing to 11 min.", "Together these used 3.3 vCPU-hours."]}}